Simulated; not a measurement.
{"formula": "Au3NbTe2Se2", "space_group": "Cmm2", "property": "electronic permittivity and Born charges", "method": {"name": "HSE06 perturbation theory, with the ions held, on the structure from r²SCAN+rVV10", "program": "dft", "known_error": "In our tests of HSE06 on 19 crystals without moments, the electronic permittivity was typically 2% from the measured one, and at worst 35% too low."}, "notes": ["The indices and the reflectance, at normal incidence, hold well below the gap and above the vibrations, and the polarisability is by Clausius and Mossotti's relation. A single permittivity is a mean over directions, and the single index and the reflectance follow from the mean electronic permittivity. The principal indices are listed lowest first, and the birefringence is their spread.", "Tensors have x along a and y in the plane of a and b, and a Born tensor is that of the atom at its site's listed position, with a row for each direction of the field. An element's sites are numbered in the structure's order.", "The structure's stability wasn't tested in HSE06.", "The values leave out spin–orbit coupling.", "The remaining notes are on the crystal's structure and ground state.", "Without spin–orbit coupling, a narrow gap in r²SCAN+rVV10 of a compound of Sb, Te, Hg or Tl can be too wide as well as too narrow."], "caution": "Some of these results are doubtful; see the notes after them.", "values": {"electronic_permittivity": 8.12, "refractive_index": 2.85, "principal_refractive_indices": [2.806, 2.856, 2.889], "birefringence": 0.083, "reflectance_below_the_gap": 0.231, "electronic_polarisability_Å3_per_formula_unit": 38.2, "electronic_permittivity_tensor": [[8.35, 0, 0], [0, 8.16, 0], [0, 0, 7.87]], "born_charges_e": [{"site": "Au1", "mean": 0.49, "tensor": [[0.62, 0, 0], [0, 0.54, 0], [0, 0, 0.32]]}, {"site": "Au2", "mean": 0.48, "tensor": [[0.47, -0.24, 0], [-0.03, 0.4, 0], [0, 0, 0.57]]}, {"site": "Nb", "mean": 1.07, "tensor": [[0.92, 0, 0], [0, 1.22, 0], [0, 0, 1.07]]}, {"site": "Te", "mean": -0.42, "tensor": [[-1.03, 0, 0.86], [0, 0.17, 0], [0.92, 0, -0.39]]}, {"site": "Se", "mean": -0.84, "tensor": [[-0.2, 0, 0], [0, -1.45, -0.86], [0, -0.76, -0.88]]}]}, "structure": {"cell": {"a": 8.468, "b": 8.817, "c": 6.085}, "sites": [["Au", "2a", 0, 0, 0], ["Au", "4c", 0.25, 0.25, 0.4862], ["Nb", "2a", 0, 0, 0.495], ["Te", "4d", 0.2668, 0, 0.2345], ["Se", "4e", 0, 0.2304, 0.7309]], "relaxed_in": "r²SCAN+rVV10", "starting_structure": "a calculated one from the Open Quantum Materials Database"}, "ground_state": {"method": "r²SCAN+rVV10", "program": "dft", "energy_above_hull_meV_per_atom": 129, "magnetic_order": "none"}, "notes_on_the_results": {"notes": ["Those differ slightly, which adds to the error of any difference between the runs, and can by itself fail a check.", "The field's first k-mesh was too coarse, so HSE06's response is from a finer one.", "Where the gap without exact exchange is narrow or closed, as it is here, HSE06's electronic permittivity can be far off."]}, "run_times": {"this_property": ["HSE06 single point (8 atoms, 36 k-points): 18 s on 16 vCPUs (Intel Xeon).", "HSE06 DFPT permittivity and Born charges with their ground state (8 atoms, 36 k-points): 16 min on 16 vCPUs (Intel Xeon).", "r²SCAN DFPT permittivity and Born charges with their ground state (8 atoms, 36 k-points): 3.1 min on 4 vCPUs (Intel Xeon).", "r²SCAN DFPT permittivity and Born charges with their ground state (8 atoms, 96 k-points, further k-points of its own for the field's response): 99 s on 16 vCPUs (Intel Xeon).", "HSE06 DFPT permittivity and Born charges with their ground state (8 atoms, 128 k-points, further k-points of its own for the field's response): 2.9 min on 32 vCPUs (Intel Xeon).", "Together these used 6.5 vCPU-hours."]}}